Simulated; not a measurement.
{"title": "The binding of Mn–Mn pairs in Mo", "host": {"structure": "body-centred cubic", "space_group": "Im-3m (229)", "sites_in_the_supercell": 108, "its_shortest_side_Å": 13.4}, "method": "Plane-wave PAW DFT in VASP 6.6.1, at 0 K and with no zero-point energy, in one periodic supercell of the ideal crystal. The learned potential PET-MAD proposed starts, and r²SCAN relaxed them. PBEsol and RPBE are single points on those structures, scaled to each one's own volume, and might themselves prefer others. All three share r²SCAN's corrections for a denser k-mesh and for elastic images. Relaxations were at a fixed lattice, at 420 eV on a 2×2×2 Γ-centred mesh. The pairs' began shaken, and any symmetry that they nearly ended with was then made exact. The guests' values are from final single points at 500 eV, on a 3×3×3 Γ-centred mesh, with Gaussian smearing of 0.2 eV extrapolated to none. The denser mesh is 5×5×5 Γ-centred, with r²SCAN's density held, so VASP warns of its stress and forces, which aren't used. The potential relaxed 16 placings of the pair, and r²SCAN 3 of those: the nearest few, and the potential's lowest. So a lower form, or a bound one further apart, can have been missed. Alone, Mn was relaxed with spin. The pairs were relaxed with spin, with their two moments both parallel and opposed. A run with spin began with a few cycles of PBEsol+U, which aren't meant to converge, so that its moments started full. No value has a U.", "definitions": "A binding energy is the total energy of the two lone guests' cells, less that of the pair's cell and the perfect one, so it's positive where they attract. It's corrected for each cell's elastic energy with its periodic images, by point dipoles in an anisotropic continuum, from r²SCAN's stresses and stiffness in all three methods. Each guest is on the site that r²SCAN found lowest for it alone, of those listed as tried, and may shift in a pair. Only the lowest place of each sort is given, and another, such as a second kind of void, can lie within 0.03 eV. The host lacks only the atoms that the guests replace. No further vacancy, antisite or third guest takes part, and nothing precipitates, though any of those may lie far lower. Spins are collinear, with no spin–orbit coupling. A relaxation volume is that by which the free crystal would swell, and a moment is that in the atom's own sphere. A guest's neighbours are the host's atoms up to 0.35 Å beyond its nearest. A lone guest's offset of under 0.1 Å from its site may only be left from a shaken start.", "lab_check": "Pairs of two substitutional guests narrowly missed one of our marks against measurements. For five first-neighbour pairs of In in Cu and Ag, measured by perturbed angular correlation (tabulated by Baumvol et al., Phys. Rev. B 22, 5115), r²SCAN's mean error is 0.032 eV, or 29% of their mean binding, where the mark was 30%. But its mean error in their differences is 78% of the mean difference, where the mark was 70%. The sign is right in those five, and in five of six others of In in Ag (measured by Sternik and Królas). The sixth, In–Mn, attracts in the lab, while r²SCAN finds next to no binding. No other host, and no non-metal guest, was checked.", "known_errors": "The cell's size is probably the largest error. Going from 108 to 256 atoms moved r²SCAN's binding energy of the closest pair by 0.004 eV (2%) for Al–Al in Cu and 0.005 (10%) for Cu–Cu in Al, but by 0.08 (48%) for Ti–O in Al, whose greatest fell by 0.06 (60%). So one of under about 0.1 eV may be the cell's, even where the methods agree. Relaxing at the coarser settings can leave 0.02 eV, which is 20% of a weak binding of 0.1 eV. In five cases, denser meshes moved r²SCAN's by up to 0.024 eV (at most 14% of a case's largest), and the other two methods', with the shared correction, by up to 0.04 (at most 42%). In two, a higher cutoff with harder datasets moved them by up to 0.008 eV (5%). Those tests moved a lone guest's relaxation volume by up to 1.3 Å³ (20%). A harder search with the same potential, from another seed, found no lower pair in 6 of 6 cases. All these tests were in Al or Cu, but for one of the self-consistent mesh in Mo. Halving the smearing moves a binding energy by 0.005 eV on average (5% of a weak one), and by up to 0.025. No second code has repeated these values.", "host's_volume_per_atom_Å³": {"r²SCAN": 15.7, "PBEsol": 15.36, "RPBE": 16.04}, "lone_guests_in_r²SCAN": {"Mn": {"site": "in place of Mo", "neighbours_Å": "8 Mo at 2.75", "off_its_site_Å": 0.0, "Bader_charge": 0.26, "moment_μB": 3.44, "relaxation_volume_Å³": -1.6, "principal_elastic_dipoles_eV": [-2.8, -2.8, -2.8]}}, "pairs": [{"distance_Å": 2.78, "binding_energy_eV": {"r²SCAN": 0.053, "PBEsol": 0.106, "RPBE": 0.079}, "of_which_the_corrections_eV": {"for_images": 0.002, "to_the_densest_mesh": 0.007}, "r²SCAN": {"their_sites'_distance_Å": 2.73, "shared_neighbours": 0, "change_in_relaxation_volume_Å³": -0.2, "host's_largest_move_Å": 0.04, "first Mn": {"neighbours_Å": "1 Mo at 2.72, 6 Mo at 2.74", "off_its_site_Å": 0.02, "Bader_charge": 0.23, "moment_μB": 3.42}, "second Mn": {"neighbours_Å": "1 Mo at 2.72, 6 Mo at 2.74", "off_its_site_Å": 0.02, "Bader_charge": 0.23, "moment_μB": 3.42}, "other_orders_of_the_moments": [{"moments_μB": [3.45, -3.45], "eV_above": 0.114}]}}, {"distance_Å": 3.11, "binding_energy_eV": {"r²SCAN": -0.032, "PBEsol": -0.024, "RPBE": -0.023}, "of_which_the_corrections_eV": {"for_images": 0.002, "to_the_densest_mesh": -0.009}, "r²SCAN": {"their_sites'_distance_Å": 3.15, "shared_neighbours": 4, "change_in_relaxation_volume_Å³": 0.0, "host's_largest_move_Å": 0.03, "first Mn": {"neighbours_Å": "4 Mo at 2.73, 4 Mo at 2.76", "off_its_site_Å": 0.02, "Bader_charge": 0.24, "moment_μB": 3.42}, "second Mn": {"neighbours_Å": "4 Mo at 2.73, 4 Mo at 2.76", "off_its_site_Å": 0.02, "Bader_charge": 0.24, "moment_μB": 3.42}, "other_orders_of_the_moments": [{"moments_μB": [3.39, -3.39], "eV_above": 0.128}]}}, {"distance_Å": 4.48, "binding_energy_eV": {"r²SCAN": -0.01, "PBEsol": -0.015, "RPBE": -0.015}, "of_which_the_corrections_eV": {"for_images": 0.001, "to_the_densest_mesh": 0.002}, "r²SCAN": {"their_sites'_distance_Å": 4.46, "shared_neighbours": 2, "change_in_relaxation_volume_Å³": 0.0, "host's_largest_move_Å": 0.05, "first Mn": {"neighbours_Å": "2 Mo at 2.74, 6 Mo at 2.75", "off_its_site_Å": 0.01, "Bader_charge": 0.26, "moment_μB": 3.44}, "second Mn": {"neighbours_Å": "2 Mo at 2.74, 6 Mo at 2.75", "off_its_site_Å": 0.01, "Bader_charge": 0.26, "moment_μB": 3.44}, "other_orders_of_the_moments": [{"moments_μB": [3.43, -3.43], "eV_above": 0.035}]}}], "greatest_binding_energy_of_these_eV": {"r²SCAN": 0.053, "PBEsol": 0.106, "RPBE": 0.079}, "the_methods'_agreement": {"the_closest_form": "attracts in r²SCAN, PBEsol and RPBE", "each_method's_lowest_form": "attracts in r²SCAN, PBEsol and RPBE", "methods_that_prefer_another_form_than_r²SCAN's_by_over_0.02_eV": "none"}, "pairing_constant": {"about": "The number of pairs over the product of the lone guests' numbers, all three counted per host atom, in a dilute solution at equilibrium. It's summed over the listed forms that bind, each by its number of orientations, and has no vibrational or magnetic entropy, so it's good only to an order of magnitude at best. It's less sure where a lone guest rattles on its site, as F does in Cu, whose 24 orientations could as well count as one. The guests may not move fast enough to reach it.", "log10_at_100_°C": {"r²SCAN": 1.3, "PBEsol": 2.0, "RPBE": 1.7}, "log10_at_400_°C": {"r²SCAN": 1.0, "PBEsol": 1.4, "RPBE": 1.2}}, "atoms_near_r²SCAN's_lowest_pair_Å": "Mn 0.00 0.00 0.00; Mn -1.60 1.60 -1.60; Mo -3.17 3.17 -3.17; Mo 1.57 -1.57 1.57; Mo 0.00 3.14 0.00; Mo -3.14 0.00 0.00; Mo -1.60 1.60 1.54; Mo 0.00 0.00 -3.14; Mo 1.54 1.60 -1.60; Mo -1.60 -1.54 -1.60; Mo -3.18 3.18 0.00; Mo 1.57 1.60 1.57; Mo -1.60 -1.57 1.57; Mo -3.18 0.00 -3.18; Mo 1.57 -1.57 -1.60; Mo 0.00 3.18 -3.18; Mo 3.11 0.01 -0.01; Mo -0.01 -3.11 -0.01; Mo -0.01 0.01 3.11; Mo -1.59 1.59 -4.71; Mo -1.59 4.71 -1.59; Mo -4.71 1.59 -1.59", "doubts": ["Some of these results are doubtful; see the notes after them."], "notes_on_the_results": {"doubts": ["The methods' moments differ by over 1 μB in the lone Mn, the pair at 2.78 Å, the pair at 3.11 Å and the pair at 4.48 Å. r²SCAN tends to overstate moments in metals, but any of them may also have missed its lowest state.", "In the lone Mn, the pair at 3.11 Å and the pair at 4.48 Å, r²SCAN magnetises the host throughout the cell, which may be its error, and which a larger cell would change."]}, "run_times": ["a reference's energy against its size, by r²SCAN in VASP (1 atoms): 62 s on 32 vCPUs (AMD EPYC).", "a reference's energy against its size, by PBEsol in VASP (1 atoms): 46 s on 32 vCPUs (AMD EPYC).", "a reference's energy against its size, by RPBE in VASP (1 atoms): 48 s on 32 vCPUs (AMD EPYC).", "a relaxation by r²SCAN at the quick settings, in VASP, 8 runs (108 atoms): 2,053 to 24,932 s each on 32 vCPUs (AMD EPYC, Intel Xeon).", "the strained host, for its stiffness, by r²SCAN in VASP, 6 runs (1 atoms): 311 to 1,766 s each on 32 vCPUs (AMD EPYC).", "tests of the perfect cell for a distortion and a moment, by r²SCAN in VASP (108 atoms): 12,443 s on 32 vCPUs (AMD EPYC).", "a single point by r²SCAN at the final settings, and on a denser mesh with its density held, in VASP, 8 runs (108 atoms): 4,574 to 31,615 s each on 32 vCPUs (AMD EPYC, Intel Xeon).", "a search with the learned potential PET-MAD, 2 runs: 40 to 47 s each on 8 vCPUs (AMD EPYC, Intel Xeon).", "a single point by PBEsol at the final settings, in VASP, 5 runs (108 atoms): 833 to 6,394 s each on 32 vCPUs (AMD EPYC).", "a single point by RPBE at the final settings, in VASP, 5 runs (108 atoms): 1,937 to 6,612 s each on 32 vCPUs (AMD EPYC, Intel Xeon)."]}